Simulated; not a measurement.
{"defect": "La in place of Si", "place": "9.6 Å from the electrode's outer plane at interface 1, in the amorphous SiO₂", "stack": "amorphous SiO₂ between Ru(0001) electrodes with 1.1 more O per nm²", "series": ["La in place of the oxide's cation, in a stack of amorphous SiO₂ between Ru(0001) electrodes with 1.1 more O per nm², by its depth", "Impurities in place of the oxide's cation in the middle of the oxide, in a stack of amorphous SiO₂ between Ru(0001) electrodes with 1.1 more O per nm², by the element", "La in place of the oxide's cation in the middle of the oxide, for amorphous SiO₂ between electrodes, by the electrode"], "model": "The clean cell has 185 atoms and an area of 95 Å², with sides of 9.8 and 9.8 Å. It repeats the electrode and the oxide with no vacuum, so it's a shorted capacitor with two interfaces, whose outer planes of metal are 21.1 Å apart. The electrode is 5 atomic planes of hcp Ru(0001). It has r²SCAN's lattice. The oxide has 1 O atom beyond its formula for each interface. The learned potential PET-MAD melted the oxide and cooled it over 19 ps to its bulk's density, with springs that kept the electrode whole, the silica fully bonded and the layers from mixing. r²SCAN took the lowest of 2 such stacks, tried 14 local disturbances on it (none of the last round lowered it by over 0.06 eV), and relaxed its atoms and period. A later switch of two bonds lowered it by 0.7 eV, and is included. It is one model, and a real interface has many structures. A barrier comes from a straight line through the oxide's inner potentials, extended towards the metal, though in a glass they can bend. ", "method": "Plane-wave PAW DFT, with waves that fade out about a cutoff of 510 eV and end at 561, a shifted 2×2×1 k-mesh and 0.2 eV of Gaussian smearing, extrapolated to none. The meta-GGA r²SCAN and the screened hybrid HSE06 each relaxed all the atoms, and the meta-GGA LAK is a single point on r²SCAN's structures. Each functional's last run had a search for lower electronic states, and a free spin unless a note says otherwise. A hybrid gives the oxide the widest gap of these, and is the least suited to the metal. The learned potential PET-MAD relaxed 21 starts at this site. r²SCAN relaxed 4 of the resulting forms, and then the lowest with its ions moved as for a higher and a lower charge. HSE06 began from r²SCAN's lowest, from any near rival of another charge, and with those moves if a level lay near the Fermi level. Before r²SCAN's lowest form was chosen, another learned potential relaxed 64 distortions of the best so far, which gave no new form to try. The lattice is the clean stack's. Every formation energy includes r²SCAN's step to a 4×4×1 mesh, which is +0.02 eV. The oxide's band edges are its bulk's in the same functional, lined up by the potential at its inner atoms. A glass's lie in the tails of its bands. The cell is neutral, so any charge on the defect comes from the electrodes, whose Fermi level sets it. Every value is for this cell's 10.5 × 10¹³ defects per cm², with no correction to a lone defect. Inside the oxide that density favours smaller charges, lowers a positive defect's levels and raises a negative one's. No value has vibrations or temperature.", "known_errors": "Against 10 measured barriers for electrons, in stacks with stoichiometric interfaces, HSE06 was 1.34 eV off on average (42% of their size), mostly too low. That failed our check, as it did no better between like cases than predicting no change. Against 8 measured barriers for electrons, in stacks with oxidised interfaces, HSE06 was 0.80 eV off on average (25% of their size), mostly too low. That failed our check, as it did no better between like cases than predicting no change. A defect's shift of the barrier had the measured sign in 9 of 9 cases in HSE06, as a median over sites, though 7 of those medians were under 0.1 eV. No formation energy or size of a shift was checked. Where this model's barriers differ from a real gate's, a defect inside the oxide can take another charge there, and its energy differs by about its charge times that. In r²SCAN, doubling the cell's area (at one k-point) lowered the formation energies of charged defects inside the oxide by 0.07 to 0.21 eV in HfO₂ (four cases, averaging 3.5% of their mean size) and by 0.4 to 0.5 eV in SiO₂ (three, 23%). It moved two in amorphous Al₂O₃ by −0.1 and +0.7 eV, the second of which had rebuilt the small cell's glass, and two at an interface by up to 0.06 eV. A harder search, from other random starts, agreed within 0.02 eV in 22 of 23 sampled cases, and lowered one O vacancy in a glass by 1.4 eV (23%). Both used only PET-MAD. Further starts from another learned potential lowered 5 of 50 cases by over 0.1 eV, by a median of 0.4 eV (19%) and up to 4.8, and the method says whether this case had those. No search annealed, so a lower form can still be missed, above all in a glass.", "notes": ["By a continuum model that is good to about a factor of two, with a charge of −1 its periodic copies raise the formation energy by roughly 0.5 eV, against a lone defect's between the same electrodes.", "With a free spin HSE06 makes a false magnet of this electrode (0.32 μB on its average atom), which its values here include.", "In HSE06 the spins of far atoms differ from the clean stack's, which adds noise to that energy."], "conventions": "A formation energy exchanges atoms with double hcp La and Si. A solid element has its r²SCAN structure and no spin, and a hybrid's energy for a metal is a doubtful zero. Edges and peaks count from the Fermi level, and the near atoms' places from the defect, with z rising through the oxide from interface 1 to 2. The barrier runs from the Fermi level to the oxide's conduction edge, and HSE06's is for its own relaxed stack. The bands' shift fades towards a far electrode because the two are shorted. A peak is one in the density of Kohn–Sham states on the oxide's atoms near the defect, between −5 and +2.8 eV, and isn't a charge transition level. An orbital of both spins that lay wholly on those atoms would count as two states. The defect's charge state counts from the clean site, and is inferred from the count of electrons, the spin and the electrode's gain of Bader electrons, where those agree. Other charge states are given if they were found within 0.7 eV in r²SCAN, or 0.35 in HSE06. The electrode's gain is a tenth to four fifths of the charge, since the oxide's polarisation offsets part of it, and its outer layer can take part.", "the_site_in_the_clean_stack_in_r²SCAN": [{"atom": "Si145", "bonds_angstrom": ["O 1.59", "O 1.60", "O 1.62", "O 1.64"], "bader_charge": 3.35}], "formation_energy_eV": {"HSE06": 2.06, "LAK": 1.36, "r²SCAN": 1.62}, "inferred_charge_state": {"HSE06": "−1", "LAK": "−1", "r²SCAN": "−1"}, "electron_barrier_of_the_clean_interface_eV": {"HSE06": 3.37, "LAK": 2.76, "r²SCAN": 3.07}, "agreement_of_the_functionals": {"formation_energy": "the same sign in all, with a spread of 0.70 eV, or 42% of its mean size"}, "relaxed_structure": {"HSE06": {"bonds_angstrom": {"La186": {"O176": 2.15, "O93": 2.2, "O95": 2.29, "O160": 2.67, "O84": 2.89, "O159": 2.91, "O109": 2.97, "O142": 3.11}}, "new_bonds_between_host_atoms_angstrom": {"Si157–O160": 1.76}, "largest_move_of_a_host_atom_angstrom": {"within 5 Å": 1.54, "beyond": 0.58}, "near_atoms_angstrom": {"La186": [0.0, 0.0, 0.0], "O176": [-1.76, 0.68, 1.03], "O93": [1.65, 1.03, 1.03], "O95": [0.57, -1.66, 1.48], "O160": [-1.21, -1.11, -2.1], "O84": [1.16, -2.2, -1.48], "O159": [2.69, -0.18, -1.1], "O109": [-1.05, -2.77, -0.14], "Si102": [-0.48, -2.46, -1.62], "Si128": [2.97, 0.82, 0.19], "O142": [0.58, 0.18, -3.05], "Si123": [-0.54, -2.77, 1.47], "O174": [-1.8, 1.26, -2.31], "Si79": [-2.01, 1.96, 1.9], "Si157": [-1.13, 0.14, -3.34], "Si134": [2.57, -1.55, -1.94], "O131": [-0.74, 2.99, 1.94]}}, "r²SCAN": {"bonds_angstrom": {"La186": {"O176": 2.16, "O93": 2.22, "O95": 2.32, "O160": 2.71, "O159": 2.85, "O84": 2.89, "O109": 2.99, "O142": 3.05}}, "new_bonds_between_host_atoms_angstrom": {"Si157–O160": 1.76}, "largest_move_of_a_host_atom_angstrom": {"within 5 Å": 1.58, "beyond": 0.58}}}, "electrons": {"HSE06": {"oxide_edges_nearest_the_defect_in_the_clean_stack_eV": {"valence": -4.15, "conduction": 3.32}, "those_edges_as_the_layer_of_defects_shifts_them_eV": {"valence": -2.3, "conduction": 5.17}, "peaks_that_it_adds_in_that_gap": [{"eV": -1.89, "state": "filled", "states_on_the_near_atoms": 6.0, "mostly_on": ["O176", "O93", "O95", "O142"]}, {"eV": -1.37, "state": "filled", "states_on_the_near_atoms": 4.3, "mostly_on": ["O95", "O93"]}], "bader_electrons_gained_by_the_electrode": -0.55, "bader_charges": {"La186": 2.21, "O176": -1.54, "O93": -1.54, "O95": -1.55, "O160": -1.65, "O84": -1.68, "O159": -1.68}, "their_changes_from_the_clean_stack": {"O176": 0.13, "O93": 0.13, "O95": 0.12, "O160": 0.01, "O84": 0.0, "O159": 0.0}, "spin_on_the_near_atoms_muB": 0.0, "shift_of_the_oxide's_bands_eV_by_distance_from_that_interface": {"5 Å": 1.54, "8 Å": 1.75, "12 Å": 1.83, "15 Å": 1.2, "17 Å": 0.69}}, "LAK": {"oxide_edges_nearest_the_defect_in_the_clean_stack_eV": {"valence": -3.48, "conduction": 2.74}, "those_edges_as_the_layer_of_defects_shifts_them_eV": {"valence": -1.68, "conduction": 4.54}, "peaks_that_it_adds_in_that_gap": [{"eV": -1.25, "state": "filled", "states_on_the_near_atoms": 6.9, "mostly_on": ["O176", "O93"]}], "bader_electrons_gained_by_the_electrode": -0.54, "bader_charges": {"La186": 2.18, "O176": -1.55, "O93": -1.55, "O95": -1.56, "O160": -1.67, "O159": -1.7, "O84": -1.7}, "their_changes_from_the_clean_stack": {"O176": 0.15, "O93": 0.15, "O95": 0.13, "O160": 0.02, "O159": 0.0, "O84": 0.0}, "spin_on_the_near_atoms_muB": 0.0, "shift_of_the_oxide's_bands_eV_by_distance_from_that_interface": {"5 Å": 1.52, "8 Å": 1.71, "12 Å": 1.78, "15 Å": 1.18, "17 Å": 0.69}}, "r²SCAN": {"oxide_edges_nearest_the_defect_in_the_clean_stack_eV": {"valence": -3.33, "conduction": 3.03}, "those_edges_as_the_layer_of_defects_shifts_them_eV": {"valence": -1.53, "conduction": 4.83}, "peaks_that_it_adds_in_that_gap": [{"eV": -1.12, "state": "filled", "states_on_the_near_atoms": 7.1, "mostly_on": ["O176", "O93", "O142"]}], "bader_electrons_gained_by_the_electrode": -0.54, "bader_charges": {"La186": 2.16, "O176": -1.53, "O93": -1.54, "O95": -1.55, "O160": -1.66, "O159": -1.68, "O84": -1.68}, "their_changes_from_the_clean_stack": {"O176": 0.15, "O93": 0.15, "O95": 0.13, "O160": 0.02, "O159": 0.0, "O84": 0.0}, "spin_on_the_near_atoms_muB": 0.0, "shift_of_the_oxide's_bands_eV_by_distance_from_that_interface": {"5 Å": 1.51, "8 Å": 1.71, "12 Å": 1.77, "15 Å": 1.17, "17 Å": 0.68}}}, "run_times": ["search of the defect's forms with the learned potential PET-MAD (185 atoms): 426 s on 16 vCPUs (AMD EPYC).", "relaxation with r²SCAN, 8 runs (185 atoms): 163 to 1,336 s each on 16 vCPUs (AMD EPYC, Intel Xeon).", "single point with r²SCAN, 4 runs (185 atoms): 195 to 1,324 s each on 16 vCPUs (AMD EPYC, Intel Xeon).", "relaxations with a learned potential, and not DFT (185 atoms): 11 s on one shared H100.", "single point with HSE06, 2 runs (185 atoms): 349 to 1,002 s each on one H200.", "relaxation with HSE06 (185 atoms): 164 s on one H100.", "single point with HSE06 (185 atoms): 198 s on one H100.", "relaxation with HSE06, 3 runs (185 atoms): 91 to 123 s each on one H200.", "single point with LAK, 2 runs (185 atoms): 747 to 1,128 s each on 16 vCPUs (AMD EPYC)."]}